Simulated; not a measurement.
{"title": "Diffusion of Li through Ti, by vacancies", "series": ["Guests in Ti, on the host's site", "Li in elemental metals, on the host's site"], "method": "Plane-wave PAW DFT in our DFT code, in a neutral periodic cell of the ideal crystal, of fixed size, at 0 K, with no zero-point energy or spin–orbit coupling. The learned potential PET-OMat-S 1.0 proposed starting structures, and gives none of the values. r²SCAN relaxed them with quicker settings: a 2×2×2 k-mesh, a smearing of 0.2 eV, coarser grids, larger cores for a host's late metals, and plane waves that fade out around 390 eV. r²SCAN's energies are single points at those structures, on a 6×6×5 mesh (interpolated from a coarser one) with that cutoff at 390 eV and a search for lower electronic and magnetic states, and are extrapolated from a smearing of 0.1 eV to none. PBEsol, RPBE and optB86b-vdW gave single points on the coarse mesh, with spin only where r²SCAN has moments and with those structures stretched to each one's own lattice, and take r²SCAN's correction for the mesh.", "search": "The potential found 7 forms and tried 30 paths between them. r²SCAN then made 8 relaxations, screened the saddles that could matter by single points, and made 14 climbing-image elastic bands, from bent starts. No saddle's vibrations were calculated. The search allows one vacancy, within 5.2 Å of the guest, and at most one host atom on a wrong site, so it leaves out clusters of vacancies. This is diffusion through the perfect lattice, while in a real film grain boundaries are often much faster.", "definitions": "The migration barrier is the highest saddle of the lowest path found on which the guest can travel without end, over the defect's lowest form. The pair has to travel as a whole, so the vacancy must also get round the guest, or leave it and come back. A binding energy is positive where the two attract. The activation energies are the highest saddle over the lone guest on its site, with and without the cost of making the vacancy, and hold at low temperature while few guests are paired. But where a vacancy costs less than the binding energy, most guests on these sites are paired in equilibrium, so the one with equilibrium vacancies counts from the pair, and equals the migration barrier. Clusters aren't allowed for. A guest that prefers another sort of site has to pay that difference too. A removed host atom joins the host. A relaxation volume is by how much the defect would swell the crystal at a fixed shape (which the bulk modulus also assumes), and directions are on the conventional cell's three axes.", "known_errors": "Against measurements, the main method's activation energies were 7% off on average (0.23 eV, and at worst 32% too low, for Pt in Pt) for self-diffusion in 9 metals, and 6% off on average (0.22 eV, and at worst 17% too high, for Al in Zr) for 14 solutes in Ni, W, Ti and Zr. Differences between guests in one host were off by 0.28 eV, which is 74% of their mean size, and 10 of the 11 over 0.3 eV had the right sign. That misses our mark for the differences. The barrier wasn't checked apart from the other terms. In tests, a final mesh 1.6 times as dense moved 9 barriers by 0.01 eV on average (0.4% of their size, and 0.03 eV at most), and 21 vacancies' formation energies by 0.03 eV on average (1.4% of their size, and 0.13 eV at most). Cells of twice the size moved 14 barriers by 0.09 eV on average (3.0% of their size, and 0.39 eV at most), and 12 vacancies' formation energies by 0.07 eV on average (2.3% of their size, and 0.29 eV at most). VASP in our DFT code's place moved 7 barriers by 0.01 eV on average (0.3% of their size, and 0.02 eV at most), and 4 vacancies' formation energies by 0.01 eV on average (0.3% of their size, and 0.02 eV at most). The search can miss a lower path or form. Of 53 routes that a test searched again, twice as hard and with other potentials, 4 ended with a saddle or a resting form over 0.1 eV lower, and 2 with one that much higher, by up to 23% of the barrier. Binding energies are less sure in proportion. The denser mesh moved 7 of them by 0.03 eV on average (9% of their size, and 0.06 eV at most), and the larger cells moved 10 by 0.04 eV (10%, and 0.14 eV at most).", "doubts": ["Some of these results are doubtful; see the notes after them."], "host": {"name": "Ti", "structure": "hexagonal close-packed", "space_group": "P6_3/mmc (194)", "r²SCAN lattice constants, Å": [2.936, 2.936, 4.639], "r²SCAN bulk modulus, GPa": 117, "supercell": "96 sites, at least 11.74 Å from their images"}, "values": {"migration barrier, eV": {"r²SCAN": 0.55, "PBEsol": 0.49, "RPBE": 0.56, "optB86b-vdW": 0.49}, "vacancy's formation energy, eV": {"r²SCAN": 2.34, "PBEsol": 2.22, "RPBE": 2.08, "optB86b-vdW": 2.18}, "activation energy with equilibrium vacancies, eV": {"r²SCAN": 2.74, "PBEsol": 2.6, "RPBE": 2.54, "optB86b-vdW": 2.58}, "binding energy of the lowest pair, eV": {"r²SCAN": 0.15, "PBEsol": 0.1, "RPBE": 0.1, "optB86b-vdW": 0.1}, "activation energy at a fixed concentration of vacancies, eV": {"r²SCAN": 0.4, "PBEsol": 0.39, "RPBE": 0.46, "optB86b-vdW": 0.4}, "r²SCAN binding energy of a pair 5.09 Å apart, partly with the quicker settings, eV": -0.01, "the path's highest hop that moves the guest": {"in which": "the guest moves 2.72 Å", "its top over the lowest pair, eV": {"r²SCAN": 0.55, "PBEsol": 0.46, "RPBE": 0.47, "optB86b-vdW": 0.45}}, "directions": "That barrier is for travel within the (0 0 1) plane or any equivalent. A vacancy that goes further than 5.2 Å from the guest wasn't tried, and might open more directions at that barrier.", "migration barrier in all three dimensions (an upper bound), eV": {"r²SCAN": 0.68, "PBEsol": 0.61, "RPBE": 0.67, "optB86b-vdW": 0.61}, "agreement": "r²SCAN, PBEsol, RPBE and optB86b-vdW put the migration barrier from 0.49 to 0.56 eV, a spread of 13% of r²SCAN's value."}, "rates": {"about": "Each is log₁₀ of a rate in s⁻¹, as ν exp(−E/kT) with that functional's energy. ν is 6.9 THz, the frequency in a sine-shaped well of the limiting hop's r²SCAN height, length and mass. That leaves out the entropy and the number of equivalent hops, which can add two or more decades, and an error of 0.1 eV is 0.75 decades at 400 °C.", "one pair's passages over the highest saddle": {"100 °C": {"r²SCAN": 5.4, "PBEsol": 6.2, "RPBE": 5.3, "optB86b-vdW": 6.2}, "400 °C": {"r²SCAN": 8.7, "PBEsol": 9.2, "RPBE": 8.7, "optB86b-vdW": 9.1}, "800 °C": {"r²SCAN": 10.3, "PBEsol": 10.5, "RPBE": 10.2, "optB86b-vdW": 10.5}}, "one guest atom's, with equilibrium vacancies": {"100 °C": {"r²SCAN": -24.1, "PBEsol": -22.3, "RPBE": -21.5, "optB86b-vdW": -22.0}, "400 °C": {"r²SCAN": -7.7, "PBEsol": -6.7, "RPBE": -6.2, "optB86b-vdW": -6.5}, "800 °C": {"r²SCAN": -0.0, "PBEsol": 0.6, "RPBE": 0.9, "optB86b-vdW": 0.7}}}, "the lowest form, in r²SCAN": {"form": "The guest is on a site of Ti, 0.08 Å from its centre. Empty site: Ti (2.8 Å from the guest).", "guest's nearest atoms' distances, Å": {"Ti": [2.85, 2.85, 2.9, 2.9, 2.9, 2.92, 2.92, 2.95, 2.95, 2.98, 2.99]}, "guest's moment, μB": 0.0, "relaxation volume, Å³": -6.3, "atoms around the guest (x y z from it, Å)": "Ti 0.04 1.74 2.25; Ti -1.49 -0.91 2.25; Ti 1.48 -0.86 -2.34; Ti 1.41 -2.54 -0.06; Ti 2.90 0.05 -0.06; Ti -0.01 1.70 -2.37; Ti -1.48 -0.85 -2.37; Ti -1.51 2.54 -0.07; Ti -2.95 0.04 -0.07; Ti 1.50 2.57 -0.11; Ti -1.48 -2.59 -0.11"}, "the highest saddle, in r²SCAN": {"on a hop in which": "the guest moves 2.72 Å", "guest's nearest atoms' distances, Å": {"Ti": [2.66, 2.66, 2.68, 2.68, 3.26, 3.27, 3.28, 3.28]}, "guest's moment, μB": 0.0, "relaxation volume, Å³": -5.4, "atoms around the guest (x y z from it, Å)": "Ti -0.75 2.23 1.23; Ti -2.31 -0.48 1.23; Ti 2.33 0.46 -1.25; Ti 0.76 -2.25 -1.24; Ti 2.15 2.16 1.17; Ti 0.81 2.93 -1.19; Ti -0.80 -2.96 1.17; Ti -2.14 -2.18 -1.19; Ti -0.75 0.42 3.36; Ti 0.77 -0.45 -3.38"}, "path": {"about": "Energies here are r²SCAN's with the quicker settings, over form A, which is the lowest with the final ones. These hops can be repeated without end, and each round advances the guest by 1.47 Å along [0 1 0] on average.", "forms": {"A": {"energy, eV": 0.0, "form": "The guest is on a site of Ti, 0.08 Å from its centre. Empty site: Ti (2.8 Å from the guest)."}}, "hops": [{"from": "A", "to": "A", "in which": "the guest moves 2.72 Å", "top, eV": 0.5}, {"from": "A", "to": "A", "in which": "an atom of Ti moves 2.94 Å", "top, eV": 0.56}]}, "notes_on_the_results": {"doubts": ["The final run for another saddle fell 0.11 eV into another electronic or magnetic state, and the atoms weren't relaxed again."]}, "run_times": ["r²SCAN relaxation of the perfect supercell, in our DFT code (96 atoms): 96 s on 16 vCPUs (AMD EPYC).", "r²SCAN single points at the full cutoff, on the fine mesh with a search for lower electronic states, and on the coarse mesh, in our DFT code, 13 runs (95 to 96 atoms): 514 to 11,711 s each on 16 vCPUs (AMD EPYC, Intel Xeon, Intel Xeon 6975P-C).", "single points in PBEsol, RPBE, optB86b-vdW, in our DFT code, 4 runs (95 to 96 atoms): 118 to 8,967 s each on 8 vCPUs (AMD EPYC).", "relaxations of a reference crystal or molecule in each functional, in our DFT code, 4 runs (2 atoms): 6 to 13 s each on 8 vCPUs (AMD EPYC).", "a search for forms and paths with the learned potential PET-OMat-S 1.0, which only proposes structures (95 atoms): 110 s on 8 vCPUs (Intel Xeon).", "a stretch of the search for the lowest path, which is many r²SCAN relaxations and elastic bands, in our DFT code, 3 runs (95 atoms): 2,455 to 3,104 s each on 16 vCPUs (AMD EPYC, AMD EPYC 9755, Intel Xeon).", "a search for single sites' forms with the learned potential PET-OMat-S 1.0, which only proposes structures, 2 runs (95 to 96 atoms): 31 to 112 s each on 4 vCPUs (AMD EPYC).", "r²SCAN relaxations of one site, in our DFT code, 2 runs (95 to 96 atoms): 124 to 255 s each on 8 vCPUs (AMD EPYC, Intel Xeon)."]}